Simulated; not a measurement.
{"formula": "GeSi3O8", "space_group": "P3_221", "property": "Raman spectrum", "method": {"name": "harmonic modes at Γ, from force constants, Born charges and Raman tensors by perturbation theory in r²SCAN, with Placzek's formula for a powder's areas at 532 nm and 300 K, off resonance", "program": "The DFT code, with our own scripts for the modes, their symmetries and their areas", "known_error": "In our tests on 40 insulators, half of 110 measured Raman lines were met within 1.4%, and nine in ten within 7%; the line of largest area was the one that is measured strongest in 8 of 10 crystals (whose spectra we took from memory), and no efficiency was set against a measured one."}, "notes": ["Strongest means of largest area. Widths aren't calculated, and a narrow line may stand taller.", "Only a few kinds of bond are examined in naming a mode's motion, so it may also stretch others.", "The remaining notes are on the crystal's structure and ground state.", "The gap in r²SCAN is typically 20 to 30% too narrow, by our tests."], "structure": {"cell": {"a": 9.877, "c": 5.465}, "sites": [["Ge", "3a", 0.2359, 0, "2/3"], ["Si", "3a", 0.7296, 0, "2/3"], ["Si", "6c", 0.232, 0.5026, 0.6811], ["O", "6c", 0.0582, 0.8527, 0.5585], ["O", "6c", 0.0658, 0.3701, 0.5717], ["O", "6c", 0.1408, 0.7072, 0.2306], ["O", "6c", 0.2095, 0.6407, 0.7957]], "relaxed_in": "r²SCAN", "starting_structure": "an ordered model of a disordered alloy, made by putting other elements into a structure from the Materials Project or the Crystallography Open Database and relaxing it with the learned potential PET-OMat"}, "values": {"lines_allowed_by_symmetry": 52, "strongest_line_cm-1": 455, "strongest_line_percent_of_area": 51, "strongest_line_efficiency_1e-9_per_cm_per_sr": 69, "total_efficiency_1e-9_per_cm_per_sr": 130, "lines": [{"frequency_cm-1": 64, "symmetry": "E", "area_percent_of_strongest": "<1", "kinetic_energy_and_motion": "O 56%, Ge 26%, Si 18%"}, {"frequency_cm-1": 121, "symmetry": "E", "area_percent_of_strongest": 4, "kinetic_energy_and_motion": "O 70%, Si 18%"}, {"frequency_cm-1": 128, "symmetry": "E", "area_percent_of_strongest": 11, "kinetic_energy_and_motion": "O 78%"}, {"frequency_cm-1": 132, "symmetry": "A1", "area_percent_of_strongest": "<1", "kinetic_energy_and_motion": "O 59%, Si 33%"}, {"frequency_cm-1": 132, "symmetry": "E", "area_percent_of_strongest": 1, "kinetic_energy_and_motion": "O 84%"}, {"frequency_cm-1": 141, "symmetry": "A1", "area_percent_of_strongest": "<1", "kinetic_energy_and_motion": "O 52%, Ge 44%"}, {"frequency_cm-1": 144, "symmetry": "E", "area_percent_of_strongest": 2, "kinetic_energy_and_motion": "O 84%"}, {"frequency_cm-1": 167, "symmetry": "E", "area_percent_of_strongest": "<1", "kinetic_energy_and_motion": "O 72%, Si 26%"}, {"frequency_cm-1": 195, "symmetry": "E", "area_percent_of_strongest": "<1", "kinetic_energy_and_motion": "Ge 57%, O 33%"}, {"frequency_cm-1": 216, "symmetry": "A1", "area_percent_of_strongest": "<1", "kinetic_energy_and_motion": "O 72%, Si 22%"}, {"frequency_cm-1": 226, "symmetry": "A1", "area_percent_of_strongest": 43, "kinetic_energy_and_motion": "O 66%, Si 30%"}, {"frequency_cm-1": 232, "symmetry": "E", "area_percent_of_strongest": "<1", "kinetic_energy_and_motion": "O 66%, Si 31%"}, {"frequency_cm-1": 245, "symmetry": "E", "area_percent_of_strongest": 2, "kinetic_energy_and_motion": "O 81%"}, {"frequency_cm-1": 277, "symmetry": "E", "area_percent_of_strongest": "<1", "kinetic_energy_and_motion": "O 76%"}, {"frequency_cm-1": 286, "symmetry": "E", "area_percent_of_strongest": "<1", "kinetic_energy_and_motion": "O 71%, Ge 24%"}, {"frequency_cm-1": 290, "symmetry": "A1", "area_percent_of_strongest": 4, "kinetic_energy_and_motion": "O 85%"}, {"frequency_cm-1": 296, "symmetry": "E", "area_percent_of_strongest": "<1", "kinetic_energy_and_motion": "O 70%, Si 22%"}, {"frequency_cm-1": 318, "symmetry": "A1", "area_percent_of_strongest": "<1", "kinetic_energy_and_motion": "O 69%, Si 23%"}, {"frequency_cm-1": 340, "symmetry": "E", "area_percent_of_strongest": "<1", "kinetic_energy_and_motion": "O 75%, Si 21%"}, {"frequency_cm-1": 344, "symmetry": "A1", "area_percent_of_strongest": "<1", "kinetic_energy_and_motion": "O 93%"}, {"frequency_cm-1": 357, "symmetry": "E", "area_percent_of_strongest": "<1", "kinetic_energy_and_motion": "O 72%, Si 25%"}, {"frequency_cm-1": 395, "symmetry": "E", "area_percent_of_strongest": 2, "kinetic_energy_and_motion": "O 87%"}, {"frequency_cm-1": 402, "symmetry": "A1", "area_percent_of_strongest": "<1", "kinetic_energy_and_motion": "O 85%"}, {"frequency_cm-1": 403, "symmetry": "E", "area_percent_of_strongest": "<1", "kinetic_energy_and_motion": "O 76%, Si 16%"}, {"frequency_cm-1": 420, "symmetry": "E", "area_percent_of_strongest": "<1", "kinetic_energy_and_motion": "O 85%"}, {"frequency_cm-1": 424, "symmetry": "E", "area_percent_of_strongest": "<1", "kinetic_energy_and_motion": "O 76%, Si 23%"}, {"frequency_cm-1": 451, "symmetry": "E", "area_percent_of_strongest": "<1", "kinetic_energy_and_motion": "O 79%, Si 18%"}, {"frequency_cm-1": 455, "symmetry": "A1", "area_percent_of_strongest": 100, "kinetic_energy_and_motion": "O 96%"}, {"frequency_cm-1": 471, "symmetry": "A1", "area_percent_of_strongest": "<1", "kinetic_energy_and_motion": "O 72%, Si 28%"}, {"frequency_cm-1": 490, "symmetry": "E", "area_percent_of_strongest": "<1", "kinetic_energy_and_motion": "O 73%, Si 22%"}, {"frequency_cm-1": 579, "symmetry": "E", "area_percent_of_strongest": 2, "kinetic_energy_and_motion": "O 49%, Si 36%, Ge 15%"}, {"frequency_cm-1": 599, "symmetry": "A1", "area_percent_of_strongest": "<1", "kinetic_energy_and_motion": "O 56%, Si 31%"}, {"frequency_cm-1": 604, "symmetry": "E", "area_percent_of_strongest": 3, "kinetic_energy_and_motion": "O 48%, Si 35%, Ge 16%"}, {"frequency_cm-1": 654, "symmetry": "E", "area_percent_of_strongest": 1, "kinetic_energy_and_motion": "O 48%, Si 38%"}, {"frequency_cm-1": 672, "symmetry": "A1", "area_percent_of_strongest": 3, "kinetic_energy_and_motion": "Si 53%, O 43%"}, {"frequency_cm-1": 724, "symmetry": "E", "area_percent_of_strongest": "<1", "kinetic_energy_and_motion": "Si 64%, O 32%"}, {"frequency_cm-1": 740, "symmetry": "E", "area_percent_of_strongest": 1, "kinetic_energy_and_motion": "Si 53%, O 41%"}, {"frequency_cm-1": 743, "symmetry": "A1", "area_percent_of_strongest": "<1", "kinetic_energy_and_motion": "Si 62%, O 34%"}, {"frequency_cm-1": 777, "symmetry": "E", "area_percent_of_strongest": 2, "kinetic_energy_and_motion": "Si 74%, O 25%; stretches Si–O"}, {"frequency_cm-1": 813, "symmetry": "E", "area_percent_of_strongest": "<1", "kinetic_energy_and_motion": "Si 82%, O 18%; stretches Si–O"}, {"frequency_cm-1": 993, "symmetry": "E", "area_percent_of_strongest": "<1", "kinetic_energy_and_motion": "O 78%, Si 19%; stretches Si–O"}, {"frequency_cm-1": 1001, "symmetry": "E", "area_percent_of_strongest": "<1", "kinetic_energy_and_motion": "O 76%, Si 22%; stretches Si–O"}, {"frequency_cm-1": 1009, "symmetry": "A1", "area_percent_of_strongest": "<1", "kinetic_energy_and_motion": "O 80%, Si 18%; stretches Si–O"}, {"frequency_cm-1": 1011, "symmetry": "E", "area_percent_of_strongest": "<1", "kinetic_energy_and_motion": "O 79%, Si 18%; stretches Si–O"}, {"frequency_cm-1": 1060, "symmetry": "E", "area_percent_of_strongest": "<1", "kinetic_energy_and_motion": "O 75%, Si 25%; stretches Si–O"}, {"frequency_cm-1": 1076, "symmetry": "A1", "area_percent_of_strongest": "<1", "kinetic_energy_and_motion": "O 76%, Si 24%; stretches Si–O"}, {"frequency_cm-1": 1101, "symmetry": "A1", "area_percent_of_strongest": 1, "kinetic_energy_and_motion": "O 84%, Si 16%; stretches Si–O"}, {"frequency_cm-1": 1105, "symmetry": "E", "area_percent_of_strongest": "<1", "kinetic_energy_and_motion": "O 80%, Si 20%; stretches Si–O"}, {"frequency_cm-1": 1121, "symmetry": "E", "area_percent_of_strongest": "<1", "kinetic_energy_and_motion": "O 85%; stretches Si–O"}, {"frequency_cm-1": 1143, "symmetry": "E", "area_percent_of_strongest": "<1", "kinetic_energy_and_motion": "O 81%, Si 19%; stretches Si–O"}, {"frequency_cm-1": 1151, "symmetry": "A1", "area_percent_of_strongest": "<1", "kinetic_energy_and_motion": "O 77%, Si 22%; stretches Si–O"}, {"frequency_cm-1": 1170, "symmetry": "E", "area_percent_of_strongest": "<1", "kinetic_energy_and_motion": "O 78%, Si 22%; stretches Si–O"}], "optical_modes_by_where_symmetry_allows_them": {"Raman": "17A1", "infrared": "18A2", "Raman and infrared": "35E"}, "mean_electronic_permittivity": 2.5}, "ground_state": {"method": "r²SCAN", "program": "dft", "energy_above_hull_meV_per_atom": 22, "magnetic_order": "none"}, "notes_on_the_results": {"notes": ["In the vibration at 455 cm⁻¹, with the largest move of an atom taken as 0.1 Å, the first-order changes of length include +0.02 to +0.03 Å for Si–O (1.61 to 1.62 Å long) and +0.03 to +0.04 Å for Ge–O (1.73 to 1.74 Å long).", "Polar modes are given at their transverse frequencies, with only the Raman area that is scattered within about 15 cm⁻¹ of those. Their longitudinal and oblique waves scatter at other frequencies, up to 1202 cm⁻¹, and are left out of the lines, the total and the shares.", "A separate calculation of its harmonic spectrum, by frozen waves, found no imaginary mode at its own wavevectors."]}, "run_times": {"this_property": ["r²SCAN DFPT Γ-point phonons, permittivity and Born charges with their ground state (36 atoms, 36 k-points, further k-points of its own for the field's response): 1.9 min on 16 vCPUs (AMD EPYC).", "r²SCAN DFPT Raman tensors and χ⁽²⁾ with their ground state (36 atoms, 12 k-points, 16-point k-mesh for the density and further k-points of its own for the field's response): 93 s on 16 vCPUs (AMD EPYC).", "Together these used 56 vCPU-minutes."]}}